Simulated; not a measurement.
{"formula": "SmAlGe", "space_group": "I4_1md", "property": "Seebeck coefficient against doping and temperature", "of": {"carriers": "holes"}, "method": {"name": "Boltzmann equation at a constant relaxation time, on HSE06's bands without spin–orbit coupling, as our own script fitted them to its levels and r²SCAN's", "program": "Our DFT code and BoltzTraP2 26.3.1", "known_error": "In our tests on five undoped semimetals at 300 K, it had the wrong sign in two, and missed the measured coefficients by 8 to 79 μV/K, while it gave another, Fe₂VAl, a false gap of about 1 eV. In later tests with our DFT code on ScAs and WSi₂, whose bands overlap by over 1 eV, it had the right signs, and missed their small coefficients by up to 7 μV/K. Our only test on a doped crystal whose bands overlap by over 0.1 eV in r²SCAN was Cu₃SbSe₄, which is really a semiconductor, and there it missed measured coefficients by up to 370 μV/K. Those tests were with spin–orbit coupling."}, "notes": ["BoltzTraP2 interpolated the bands from 705 k-points that symmetry leaves distinct, and misses further points near the edges by about 3 meV.", "Each mass is that of one parabolic band with as many holes and the same conductivity or Seebeck coefficient. Those are of the holes alone, and count the undoped crystal's own among them.", "The values without an axis are for grains of all orientations side by side.", "While one sign of carrier conducts, the coefficient depends on how the relaxation time changes with energy, and not on its length. The second set of values has scattering in proportion to the density of states, which in doped crystals missed measurements by more, nearly always falling short, and sometimes had the wrong sign. Among undoped semimetals it had the measured sign in CoSi, NbP, NbAs, TaAs and ScAs, but on r²SCAN's bands not in Fe₂VAl.", "Doping only moves the Fermi level in the static crystal's bands, which is crude at 10²¹ per cm³. Phonon drag and polarons are left out, and whether the crystal can be so doped or so heated isn't calculated.", "The remaining notes are on the crystal's structure and ground state.", "Sm is calculated as trivalent, with its 4f electrons held in the core, so their moment and levels are left out. Its PAW file is pslibrary's, regenerated with an added f projector that was set by agreement with VASP."], "caution": "Some of these results are doubtful; see the notes after them.", "values": {"net_doping_per_cm3": [1e+18, 1e+19, 1e+20, 1e+21], "seebeck_coefficient_microvolt_per_K": {"300 K": [-1, 4, 43, 34], "600 K": [7, 12, 50, 63], "900 K": [9, 12, 38, 80]}, "seebeck_coefficient_with_scattering_by_density_of_states_microvolt_per_K": {"300 K": [3, 1, -4, -3], "600 K": [12, 11, 7, 3], "900 K": [16, 16, 14, 7]}, "seebeck_coefficient_by_axis_microvolt_per_K": {"a": {"300 K": [0, 5, 40, 32], "600 K": [5, 9, 45, 59], "900 K": [6, 9, 33, 77]}, "c": {"300 K": [-4, 2, 56, 40], "600 K": [17, 22, 70, 71], "900 K": [18, 22, 54, 89]}}, "conductivity_over_relaxation_time_1e18_per_ohm_m_s": {"300 K": [29, 29, 35, 140], "600 K": [40, 40, 43, 130], "900 K": [56, 56, 58, 130]}, "conductivity_over_relaxation_time_by_axis_1e18_per_ohm_m_s": {"a": {"300 K": [35, 36, 43, 150], "600 K": [48, 48, 52, 150], "900 K": [65, 66, 68, 140]}, "c": {"300 K": [16, 16, 19, 110], "600 K": [23, 24, 27, 110], "900 K": [36, 37, 39, 99]}}, "undoped_seebeck_coefficient_microvolt_per_K": {"300 K": -1, "600 K": 7, "900 K": 9}, "undoped_seebeck_coefficient_with_scattering_by_density_of_states_microvolt_per_K": {"300 K": 3, "600 K": 12, "900 K": 16}, "undoped_seebeck_coefficient_by_axis_microvolt_per_K": {"a": {"300 K": -1, "600 K": 5, "900 K": 6}, "c": {"300 K": -5, "600 K": 16, "900 K": 18}}, "undoped_conductivity_over_relaxation_time_1e18_per_ohm_m_s": {"300 K": 29, "600 K": 40, "900 K": 56}, "undoped_conductivity_over_relaxation_time_by_axis_1e18_per_ohm_m_s": {"a": {"300 K": 35, "600 K": 48, "900 K": 65}, "c": {"300 K": 16, "600 K": 23, "900 K": 36}}, "undoped_carriers_of_each_sign_per_cm3": {"300 K": 4e+19, "600 K": 8.5e+19, "900 K": 1.7e+20}, "fermi_level_below_the_valence_band_top_eV": {"300 K": [0.14, 0.15, 0.2, 0.42], "600 K": [0.15, 0.15, 0.19, 0.41], "900 K": [0.16, 0.16, 0.19, 0.38]}, "conductivity_mass_in_electron_masses": {"300 K": [0.085, 0.087, 0.11, 0.2], "600 K": [0.12, 0.12, 0.13, 0.21], "900 K": [0.15, 0.15, 0.16, 0.23]}, "seebeck_mass_in_electron_masses": {"300 K": [0.46, 0.48, 0.67, 1.1], "600 K": [0.67, 0.68, 0.76, 1.1], "900 K": [0.84, 0.85, 0.88, 1.0]}, "highest_power_factor_over_relaxation_time_1e10_W_per_m_K2_s": {"300 K": 19, "600 K": 55, "900 K": 81}, "doping_at_that_power_factor_per_cm3": {"300 K": 4e+20, "600 K": 7e+20, "900 K": 9e+20}, "seebeck_coefficient_at_that_power_factor_microvolt_per_K": {"300 K": 52, "600 K": 73, "900 K": 82}, "overlap_of_these_bands_eV": 0.24}, "structure": {"cell": {"a": 4.212, "c": 14.609}, "sites": [["Sm", "4a", 0, 0, 0], ["Al", "4a", 0, 0, 0.4158], ["Ge", "4a", 0, 0, 0.5815]], "relaxed_in": "r²SCAN", "starting_structure": "a calculated one from the Materials Project"}, "ground_state": {"method": "r²SCAN", "program": "our DFT code", "energy_above_hull_meV_per_atom": 0, "magnetic_order_without_4f_moments": "none"}, "notes_on_the_results": {"notes": ["The bands are r²SCAN's, corrected by a fit to HSE06's own levels at 80 k-points. Near the edges the fit misses a point that is left out of it by about 17 meV, on average.", "The bands have an overlap of 0.24 eV, against an overlap of 0.22 eV in r²SCAN. A narrow gap or an overlap can change much with the method, and these results with it. The 4f electrons of Sm are held in the core. That leaves out their moments, which would scatter the carriers, and their levels, which may lie in the gap and trap them.", "Within 0.3 eV of their top, the valence bands have maxima at a point near k = (0.21, 0, 0.98) (4 valleys), at a point near k = (0.52, 0, 0) (4 valleys, 0.11 eV lower) and at a point near k = (0.21, 0.21, 0) (4 valleys, 0.15 eV lower). Here k is in the reciprocal axes of the conventional cell. Valleys with a barrier of under 15 meV between them count as one.", "These bands leave out spin–orbit coupling, which our DFT code can't give with the PAW files that we made to hold 4f in the core. It would change the coefficient wherever it splits or moves a band's edge. In VASP's r²SCAN, the bands have an overlap of 0.22 eV with it, and an overlap of 0.25 eV without.", "If the real crystal has a gap, even HSE06 may leave it too narrow or closed, since the structure was relaxed without one, which can move the bonds that set it.", "The undoped crystal's own electrons and holes change the coefficient by 10 μV/K or more up to 10²⁰ per cm³ at 300 K, up to 10²⁰ at 600 K and up to 10²⁰ at 900 K, and the second set's often at heavier doping and lower temperature too. Those values, of which some even have their sign reversed, hang on the overlap, and on giving electrons and holes the same relaxation time.", "The undoped values hang on the overlap, and the coefficient above all on the assumption that electrons and holes have the same relaxation time. At 300 K the two sets disagree even in its sign, so the bands alone don't settle it.", "The highest power factor is sought among the dopings of 10¹⁷ to 10²¹ per cm³ that give the coefficient the carriers' own sign, and leave the Fermi level within 0.5 eV of the overlap. At 300, 600 and 900 K its coefficient is under 100 μV/K in size, so the carriers' own conduction of heat would leave a poor thermoelectric.", "The remaining notes are on the crystal's structure and ground state.", "Learned potentials relaxed some other structures of this formula and put them higher, and DFT didn't calculate them, so one may still be lower."]}, "run_times": {"this_property": ["Our DFT code, r²SCAN single point with band energies, 8 runs (6 atoms, 400 k-points): from 9 s (bands at 7 k-points) to 31 s (bands at 261 k-points) on 4 vCPUs (Intel Xeon), summing to 2.4 min.", "Gaussian-process model of a hybrid's correction to the bands, 4 runs: 2 to 3 s each on 4 vCPUs (AMD EPYC), summing to 11 s.", "Our DFT code, HSE06 single point with band energies, 3 runs (6 atoms, 75 k-points, light settings): from 2.0 min (bands at 20 k-points) to 4.2 min (bands at 28 k-points) on 16 vCPUs, summing to 9.0 min.", "BoltzTraP2, band interpolation and Boltzmann transport (6 atoms, 6 bands, 705 irreducible k-points): 36 s on 4 vCPUs (AMD EPYC).", "BoltzTraP2, band interpolation and search for valleys (6 atoms, 6 bands, 705 irreducible k-points): 32 s on 4 vCPUs (AMD EPYC).", "Together these used 2.6 vCPU-hours."]}}